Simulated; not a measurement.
{"formula": "Hf4ZnC3", "space_group": "P6_3/mmc", "property": "relaxed structure and formation energy", "method": {"name": "r²SCAN", "program": "dft", "known_error": "On alloys and other crystals with few anions or none in our tests, it missed measured formation enthalpies by 0.05 eV per atom and volumes by 1.5% on average. Its competing phases and elements may have used any of our builds. Put on one zero, their energies agreed within 0.13 meV per atom in nine of ten, but about one magnetic run in fifty ended in another state."}, "notes": ["A learned potential took the relaxation's first steps, and DFT finished it. No distortion of lower symmetry was looked for, except any that an order of spins or orbitals brings, so the crystal may be unstable against one.", "The values with spin–orbit coupling rest on a further run, with no atom moved. All the others leave it out.", "The hull is built from a list of measured and predicted phases of these elements, in the same method. Most of those were relaxed by a learned potential and then loosely by DFT, which in a few left the potential's cell as it was.", "In our tests the cohesive energies of 22 transition metals missed by 0.4 eV per atom on average, and a compound carries its elements' errors in proportion.", "The states at the Fermi level are averaged over about 0.1 eV.", "A label such as Hf1 counts that element's sites, in the structure's order.", "Our list of phases has no other structure of this formula, so none was compared."], "values": {"formation_energy_eV_per_atom": -0.87, "energy_above_hull_meV_per_atom": 37, "cohesive_energy_eV_per_atom": 7.09, "band_gap_eV": 0.0, "states_at_fermi_level_per_eV_per_atom": 0.2, "unenhanced_sommerfeld_coefficient_mJ_per_K2_per_mol_of_atoms": 0.48, "density_g_per_cm3": 11.71, "volume_Å3_per_atom": 14.45, "magnetic_order": "none", "formation_energy_with_spin_orbit_eV_per_atom": -0.871, "band_gap_with_spin_orbit_eV": 0.0, "states_at_fermi_level_with_spin_orbit_per_eV_per_atom": 0.21, "dimensions_of_bonding": 3, "is_polar": false, "nearest_neighbours_Å": {"Hf–C": 2.23, "Hf–Zn": 2.96}, "neighbours": {"Hf1": "3 C at 2.23 Å, 3 Zn at 2.96 Å and 9 Hf (3 at 3.23 and 6 at 3.28 Å)", "Hf2": "6 C (3 at 2.30 and 3 at 2.38 Å) and 12 Hf (3 at 3.22, 3 at 3.23 and 6 at 3.28 Å) [HfC₆ octahedron]", "Zn": "6 Hf at 2.96 Å and 6 Zn at 3.28 Å [anticuboctahedron]", "C1": "6 Hf at 2.30 Å", "C2": "6 Hf (3 at 2.23 and 3 at 2.38 Å)"}, "lowest_mixture_of_other_formulas": [{"formula": "Hf10C9", "space_group": "C2/c", "share_of_atoms": 0.594, "formation_energy_eV_per_atom": -1.059, "structure_is_by_analogy": true}, {"formula": "Hf3Zn3C", "space_group": "Fd-3m", "share_of_atoms": 0.292, "formation_energy_eV_per_atom": -0.543, "structure_is_from": "the Materials Project"}, {"formula": "Hf6C5", "space_group": "C2/m", "share_of_atoms": 0.115, "formation_energy_eV_per_atom": -1.04, "structure_is_from": "Alexandria"}], "energy_above_that_mixture_meV_per_atom": 37}, "structure": {"cell": {"a": 3.285, "c": 24.739}, "sites": [["Hf", "4e", 0, 0, 0.158], ["Hf", "4f", "1/3", "2/3", 0.0525], ["Zn", "2c", "1/3", "2/3", 0.25], ["C", "2a", 0, 0, 0], ["C", "4f", "1/3", "2/3", 0.6106]], "relaxed_in": "r²SCAN", "before_relaxation": {"source": "a calculated one from the Open Quantum Materials Database", "space_group": "P6_3/mmc", "cell": {"a": 3.289, "c": 24.844}, "sites": [["Hf", "4e", 0, 0, 0.1575], ["Hf", "4f", "1/3", "2/3", 0.0524], ["Zn", "2c", "1/3", "2/3", 0.25], ["C", "2a", 0, 0, 0], ["C", "4f", "1/3", "2/3", 0.6103]]}}, "notes_on_the_results": {"notes": ["Through its 3 C, Hf1 shares edges with 3 Hf, and corners with 9 Hf (Hf–C–Hf 95 to 175°). Through its 6 C, Hf2 shares edges with 12 Hf, and corners with 6 Hf (Hf–C–Hf 175 to 180°). That count leaves out Zn.", "The formation energy is relative to hcp Hf, hcp Zn and graphite.", "No lower state came from starting with parallel spins.", "Its electrons could fill whole bands, but these overlap the next by at least 1.80 eV."]}, "run_times": {"relaxation_and_ground_state": ["The learned potential PET-MAD, first guess at the structure, which DFT may not use (16 atoms): 15 s on 4 vCPUs (AMD EPYC).", "r²SCAN single point, 5 runs (16 atoms): from 14 s (49 k-points, spin-polarised) to 27 s (450 k-points) on 4 vCPUs (AMD EPYC), summing to 1.8 min.", "r²SCAN relaxation (16 atoms, 242 k-points, 5 steps): 11 s on 16 vCPUs (AMD EPYC).", "r²SCAN single point with band energies (16 atoms, 288 k-points, bands at 106 k-points): 23 s on 16 vCPUs (AMD EPYC).", "r²SCAN single point with density of states (16 atoms, 162 k-points, 1,296-point k-mesh for the density of states): 14 s on 16 vCPUs (AMD EPYC).", "r²SCAN+SOC single point with density of states (16 atoms, 162 k-points, 1,296-point k-mesh for the density of states): 40 s on 16 vCPUs (AMD EPYC).", "Together these used 32 vCPU-minutes."]}}